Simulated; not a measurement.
{"formula": "KAgFe2I8", "space_group": "P-3", "property": "orbital make-up of the electronic states", "method": {"name": "r²SCAN+U+rVV10 (U = 2.5 eV on Fe), with Löwdin's projections of the states", "program": "our DFT code", "known_error": "In our tests on eleven compounds of Cr to Ni, VASP's U, which acts on other orbitals than our DFT code's, gave the d states 1 to 9 points more of the valence edge, in one made the lowest empty state another band's, and moved the d states' centre up by up to 0.4 eV and the anion's p down by up to 0.6 in the five where those were compared, while another choice of orbitals often changes a share by 10 to 60% of itself."}, "notes": ["Our DFT code projects the states on free atoms' orbitals, made orthogonal by Löwdin's method, and our own script averages over energy, so counts and shares are approximate.", "A shell's centre is the mean energy of the middle 80% of its filled states, over all its element's atoms, and its marks are the means around their 10% and 90% points. Its count includes its share of the bonds, so a formally empty shell has one too.", "Energies are from the valence-band top, and states are counted down to −12 eV, or −17 for K 3p and I 5p. A shell may have gaps between its marks, so its centre is a mean and needn't be a level. Weight in a distant band can pull a mark far out, and the centre too.", "The U lowers the filled states of the shell that it acts on and raises the empty ones, so these figures depend on its size.", "The shares of the highest filled and the lowest empty state are means over any states that are degenerate with them. Those within 0.3 eV can differ, since a flatter band nearby can outweigh that state.", "The rest of the states lies in shells that aren't named, such as most elements' outer s, or in no orbital, as between the atoms. Most metals' empty p shells aren't projected on, so their neighbours' counts and shares take in part of that weight.", "These states are calculated without spin–orbit coupling, which would split I 5p.", "The remaining notes are on the crystal's structure and ground state.", "In our tests on five chlorides and bromides, the gap in r²SCAN with a U was up to 1.5 eV too narrow.", "r²SCAN+U+rVV10 can choose the wrong magnetic order, or give one to a crystal that really has none."], "caution": "The crystal's structure or ground state is in some doubt; see the notes after the results.", "values": {"filled_shells": {"K 3p": {"electrons_per_atom": 6.0, "centre_eV": -13.77, "lower_mark_eV": -13.8, "upper_mark_eV": -13.7}, "Ag 4d": {"electrons_per_atom": 9.9, "centre_eV": -2.93, "lower_mark_eV": -3.7, "upper_mark_eV": -1.3}, "Fe 3d": {"electrons_per_atom": 6.1, "centre_eV": -5.63, "lower_mark_eV": -6.4, "upper_mark_eV": -1.5}, "I 5p": {"electrons_per_atom": 5.4, "centre_eV": -1.83, "lower_mark_eV": -3.7, "upper_mark_eV": -0.5}}, "shares_within_0.3_eV_of_the_valence_band_top_percent": {"I 5p": 78, "Ag 4d": 15, "Fe 3d": 6, "the rest": 2}, "shares_within_0.3_eV_of_the_conduction_band_bottom_percent": {"Fe 3d": 66, "I 5p": 29, "Ag 4d": 1, "the rest": 4}, "shares_of_the_highest_filled_state_percent": {"I 5p": 77, "Ag 4d": 14, "Fe 3d": 8, "the rest": 1}, "shares_of_the_lowest_empty_state_percent": {"Fe 3d": 67, "I 5p": 26, "the rest": 6}}, "structure": {"cell": {"a": 7.206, "c": 10.226}, "sites": [["K", "1a", 0, 0, 0], ["Ag", "1b", 0, 0, 0.5], ["Fe", "2d", "1/3", "2/3", 0.251], ["I", "2d", "1/3", "2/3", 0.0015], ["I", "6g", -0.0076, 0.3279, 0.3247]], "relaxed_in": "r²SCAN+U+rVV10 (U = 2.5 eV on Fe)", "starting_structure": "a calculated one from the Alexandria database"}, "ground_state": {"method": "r²SCAN+U+rVV10", "program": "our DFT code", "energy_above_hull_meV_per_atom": 63, "magnetic_order": "antiferromagnetic"}, "notes_on_the_results": {"notes": ["The highest energy at which K 3p holds most of the states is −13.74 eV, and the next band begins 0.95 eV above that.", "The remaining notes are on the crystal's structure and ground state.", "In its magnetic order, a distortion strains the crystal by up to 0.2% and shifts atoms by up to 0.02 Å, which is averaged out in the structure that is given."]}, "run_times": {"this_property": ["Our DFT code, r²SCAN+U+rVV10 single point with density of states (24 atoms, 36 k-points, 240-point k-mesh for the density of states, spin-polarised): 7.2 min on 16 vCPUs (Intel Xeon)."]}}